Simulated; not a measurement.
{"material": "amorphous Hf₈₅Al₁₅ oxynitride with 15% N", "family": "amorphous high-κ oxides", "design": {"base": "Hf", "second": "Al", "second_percent": 15, "third": null, "third_percent": 0, "fourth": null, "fourth_percent": 0, "nitrogen": 15}, "nominal_atomic_percent": {"Al": 5.38, "Hf": 30.46, "N": 9.62, "O": 54.54}, "method": "One cell of this glass, which learned potentials quenched from the melt and DFT then relaxed. One cell's values scatter about the glass's. Springs kept the hot anions from pairing. So fast a quench leaves more disorder than a real glass has, and the composition may really crystallise or unmix. VASP then calculated the cells in r²SCAN+rVV10 at one k-point, without spin. A cell counts as relaxed if no force is over 0.15 eV/Å. A learned potential proposes how the ions follow a strain or a field, and directions in which it slides are pinned. That can leave one cell's modulus a fifth too high. The moduli are Voigt's averages, an upper bound. Neighbours are counted within 1.32 times the cation's usual distance to its three nearest anions, and their means are over the cations. The mean bond length averages each kind of bond's median. The formation energy is from the elements' crystals and molecules, whose runs had their own cutoff and k-meshes, with no correction. The electrons' responses are plain r²SCAN's. The spectrum is of independent electrons on a finer mesh, with the empty bands raised by HSE06's shift. Tauc's line is fitted where α is 30,000 to 200,000 per cm, and no gap is given where it ends well below the cells' lowest transitions. The index is at 633 nm, from ε∞ in a finite field, with that spectrum's dispersion.", "check_against_measurements": {"summary": "Against measurements on dense films and bulk glasses of oxides and oxynitrides, this method's mean error, and its root-mean-square error in a change, were: density 1% low and 5% (45 cases); Young's modulus 18% low and 21% (29 cases); index 1% high and 3% (34 cases); dielectric constant κ 3% low and 37% (76 cases); Tauc gap 13% low and 23% (31 cases, and 1 with no value). Over amorphous materials of all sorts, they were 1% high and 2% for 50 bond lengths, and 1% high and 13% for 53 coordination numbers. No formation energy or thermal conductivity was compared.", "properties": {"density": {"bar": "met", "least_change_taken_as_resolved": "12%"}, "Young's modulus": {"bar": "missed, with an error in a change of 21% (23% among films), against a bar of 11% and 64% for predicting no change", "least_change_taken_as_resolved": "26%"}, "refractive index": {"bar": "missed, with an error in a change of 4.1% among films, against a bar of 3.5% and 19% for predicting no change", "least_change_taken_as_resolved": "7%"}, "dielectric constant κ": {"bar": "missed, with an error in a change of 37% (45% among films), against a bar of 15% and 90% for predicting no change", "least_change_taken_as_resolved": "57%"}, "Tauc gap": {"bar": "missed, with an error in a change of 23%, against a bar of 9% and 39% for predicting no change", "least_change_taken_as_resolved": "26%"}, "mean bond length": {"bar": "missed, with an error in a change of 2.7% among films, against a bar of 2% and 22% for predicting no change", "least_change_taken_as_resolved": "4%"}, "mean coordination number": {"bar": "missed, with an error in a change of 13% (15% among films), against a bar of 10% and 69% for predicting no change", "least_change_taken_as_resolved": "17%"}}}, "atoms_in_the_cell": {"Al": 5, "Hf": 30, "N": 9, "O": 54}, "density_g_per_cm3": 8.792, "youngs_modulus_gpa": 146.11, "mean_coordination": 5.943, "mean_bond_length_angstrom": 2.074, "formation_energy_ev_per_atom": -3.325, "static_dielectric_constant": 19.854, "refractive_index": 2.145, "tauc_gap_ev": 4.137, "bulk_modulus_gpa": 135.356, "shear_modulus_gpa": 55.341, "electronic_dielectric_constant": 4.428, "hse06_gap_between_levels_at_gamma_ev": 4.304, "failures": [], "structure_from_the_learned_potential": {"cubic_cell_side_angstrom": 10.713, "positions_angstrom": {"Al": [[8.115, 0.218, 2.248], [5.534, 10.159, 7.613], [5.216, 2.116, 5.964], [4.003, 3.802, 9.294], [7.634, 1.482, 7.576]], "Hf": [[9.058, 8.322, 0.287], [6.023, 7.984, 1.874], [6.717, 4.921, 7.079], [1.733, 2.911, 1.243], [2.757, 3.562, 6.465], [0.685, 6.569, 5.879], [0.276, 0.299, 1.362], [2.907, 0.563, 9.062], [1.576, 9.094, 7.222], [7.827, 3.04, 4.431], [9.213, 6.11, 8.769], [1.678, 8.003, 10.645], [5.392, 5.386, 4.407], [10.657, 1.368, 6.613], [8.406, 6.567, 4.114], [8.267, 8.742, 7.138], [4.357, 8.323, 6.041], [6.835, 0.13, 10.382], [9.119, 2.848, 9.817], [0.237, 3.79, 3.917], [2.596, 8.088, 3.506], [1.479, 5.443, 9.185], [3.482, 5.692, 1.391], [10.337, 9.361, 4.607], [7.03, 10.423, 4.763], [3.563, 10.496, 1.171], [5.272, 2.564, 1.908], [6.635, 4.897, 10.321], [9.565, 5.198, 1.231], [2.488, 0.7, 4.126]], "N": [[10.396, 8.344, 6.533], [6.26, 9.202, 6.206], [3.744, 9.679, 7.581], [2.134, 1.08, 0.32], [2.412, 7.672, 5.775], [7.994, 4.458, 8.692], [7.366, 5.081, 5.085], [1.006, 10.659, 5.413], [1.231, 2.036, 3.107]], "O": [[0.178, 9.307, 0.334], [4.229, 8.696, 1.894], [5.834, 1.12, 7.279], [6.111, 3.75, 3.215], [9.827, 2.717, 5.233], [1.73, 4.637, 5.125], [1.15, 0.163, 8.165], [3.809, 9.51, 4.432], [9.791, 10.169, 2.79], [9.381, 1.78, 8.1], [10.395, 2.104, 0.593], [4.833, 0.356, 10.343], [7.288, 2.903, 6.477], [1.473, 7.621, 8.635], [2.91, 4.835, 7.973], [10.405, 4.452, 9.939], [6.472, 6.88, 3.453], [8.746, 10.551, 0.577], [0.618, 7.863, 3.91], [6.946, 9.66, 2.886], [0.671, 4.582, 1.959], [7.858, 6.73, 7.302], [7.036, 9.921, 8.558], [8.287, 1.188, 3.689], [8.132, 6.346, 10.585], [8.496, 0.133, 6.327], [6.062, 1.461, 4.607], [2.934, 6.409, 10.279], [10.135, 5.675, 4.65], [6.741, 1.217, 1.459], [8.426, 8.492, 4.861], [0.13, 5.606, 7.601], [2.888, 9.461, 10.228], [5.163, 3.469, 0.085], [3.628, 2.333, 8.377], [7.353, 1.773, 9.394], [8.077, 3.844, 0.615], [3.468, 1.807, 5.536], [5.428, 6.172, 0.92], [5.378, 4.834, 8.7], [1.939, 9.998, 2.521], [1.153, 2.73, 7.145], [6.994, 8.768, 0.341], [2.517, 4.017, 10.375], [4.036, 1.135, 2.603], [3.458, 3.785, 2.105], [4.888, 3.887, 5.951], [2.053, 7.139, 1.76], [8.967, 6.961, 2.147], [10.617, 6.737, 10.606], [3.849, 6.372, 3.375], [9.05, 4.123, 3.03], [9.059, 8.266, 9.018], [5.197, 6.452, 6.102]]}}, "structure_relaxed_by_dft": {"cubic_cell_side_angstrom": 10.696, "positions_angstrom": {"Al": [[8.097, 0.205, 2.243], [5.523, 10.138, 7.61], [5.227, 2.115, 5.948], [4.0, 3.819, 9.285], [7.613, 1.465, 7.577]], "Hf": [[9.059, 8.319, 0.306], [6.024, 7.959, 1.857], [6.71, 4.918, 7.064], [1.748, 2.901, 1.268], [2.763, 3.532, 6.47], [0.701, 6.522, 5.876], [0.26, 0.321, 1.354], [2.895, 0.564, 9.037], [1.556, 9.084, 7.196], [7.823, 3.031, 4.433], [9.199, 6.114, 8.756], [1.67, 7.997, 10.616], [5.375, 5.365, 4.382], [10.605, 1.346, 6.59], [8.379, 6.564, 4.118], [8.257, 8.731, 7.139], [4.351, 8.297, 6.049], [6.819, 0.144, 10.372], [9.096, 2.855, 9.797], [0.234, 3.797, 3.911], [2.616, 8.069, 3.486], [1.473, 5.447, 9.176], [3.469, 5.673, 1.349], [10.326, 9.315, 4.567], [7.016, 10.395, 4.755], [3.554, 10.473, 1.171], [5.257, 2.564, 1.91], [6.627, 4.893, 10.303], [9.544, 5.18, 1.234], [2.495, 0.68, 4.129]], "N": [[10.373, 8.305, 6.505], [6.258, 9.174, 6.211], [3.729, 9.673, 7.586], [2.118, 1.083, 0.32], [2.416, 7.664, 5.759], [7.99, 4.456, 8.677], [7.356, 5.059, 5.068], [0.995, 10.616, 5.405], [1.216, 2.021, 3.117]], "O": [[0.181, 9.314, 0.321], [4.23, 8.673, 1.886], [5.816, 1.111, 7.262], [6.112, 3.752, 3.197], [9.804, 2.716, 5.221], [1.726, 4.623, 5.128], [1.14, 0.164, 8.14], [3.821, 9.499, 4.426], [9.76, 10.098, 2.75], [9.363, 1.769, 8.102], [10.381, 2.132, 0.599], [4.82, 0.383, 10.344], [7.267, 2.886, 6.472], [1.458, 7.598, 8.611], [2.898, 4.817, 7.974], [10.386, 4.462, 9.942], [6.456, 6.875, 3.458], [8.735, 10.566, 0.564], [0.639, 7.819, 3.894], [6.933, 9.623, 2.873], [0.679, 4.579, 1.968], [7.848, 6.721, 7.278], [7.038, 9.94, 8.543], [8.299, 1.153, 3.696], [8.122, 6.332, 10.57], [8.483, 0.146, 6.327], [6.06, 1.468, 4.578], [2.96, 6.43, 10.234], [10.104, 5.67, 4.655], [6.728, 1.213, 1.473], [8.403, 8.503, 4.852], [0.129, 5.585, 7.603], [2.878, 9.461, 10.211], [5.147, 3.466, 0.08], [3.605, 2.35, 8.369], [7.323, 1.794, 9.383], [8.047, 3.829, 0.621], [3.475, 1.787, 5.534], [5.427, 6.151, 0.918], [5.368, 4.848, 8.687], [1.943, 9.981, 2.523], [1.136, 2.711, 7.103], [6.995, 8.766, 0.333], [2.542, 4.064, 10.412], [4.018, 1.135, 2.598], [3.471, 3.771, 2.131], [4.882, 3.878, 5.932], [2.061, 7.133, 1.734], [8.937, 6.959, 2.141], [10.598, 6.745, 10.594], [3.853, 6.355, 3.346], [9.036, 4.122, 3.017], [9.036, 8.262, 9.015], [5.195, 6.43, 6.089]]}}, "run_times": ["melt and quench on the learned potential PET-MAD-S 1.6 (with VASP's single points, to correct its pressure), 6 runs (98 to 103 atoms): 5,694 to 10,044 s each on 4 vCPUs (AMD EPYC).", "r²SCAN+rVV10 relaxation in VASP, 6 runs (98 to 103 atoms): 302 to 502 s each on 16 vCPUs (AMD EPYC, Intel Xeon).", "r²SCAN response to a field in VASP, 4 runs (98 to 103 atoms): 1,153 to 2,288 s each on 16 vCPUs (AMD EPYC, Intel Xeon).", "r²SCAN+rVV10 force constants in VASP, 4 runs (98 to 103 atoms): 561 to 811 s each on 16 vCPUs (AMD EPYC, Intel Xeon).", "r²SCAN+rVV10 elastic constants in VASP, 6 runs (98 to 103 atoms): 873 to 1,300 s each on 16 vCPUs (AMD EPYC, Intel Xeon).", "HSE06 levels in VASP, 4 runs (98 to 103 atoms): 159 to 264 s each on 16 vCPUs (AMD EPYC, Intel Xeon).", "r²SCAN optical spectrum in VASP, 4 runs (98 to 103 atoms): 486 to 862 s each on 16 vCPUs (AMD EPYC, Intel Xeon)."]}